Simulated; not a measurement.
{"formula": "YMn3Al4O12", "space_group": "Im-3", "property": "surface energy and band edges", "of": {"face": "(1 0 0)", "terminations": ["YMn3O4, with 2 O at 1.30 Å beneath it as cut", "2 O, with 2 O at 0.12 Å and 4 Al at 0.49 Å beneath it as cut"]}, "method": {"name": "r²SCAN+U (U = 1.7 eV on Mn) on a slab", "program": "dft"}, "notes": ["The cut breaks 7.8 Al–O (1.90 Å), 7.8 Mn–O (1.92 Å) and 7.8 Y–O (2.53 Å) bonds per nm², besides 7.8 Mn–O (2.69 Å) contacts, for the two new faces together.", "The slab's two sides differ, so its energy and stress are their means, and any pair of numbers is in the order of the terminations.", "The slab is bare and stoichiometric. A learned potential (PET-OMat) chose its cut and starting positions, from which r²SCAN+U relaxed it, with its middle held.", "The remaining notes are on the crystal's structure and ground state.", "In our tests on oxides, the gap in r²SCAN with a U missed measured ones by 0.5 eV on average, and was about as often too wide as too narrow.", "r²SCAN+U can choose the wrong magnetic order, or give one to a crystal that really has none."], "caution": "Some of these results are doubtful; see the notes after them.", "structure": {"cell": {"a": 7.174}, "sites": [["Y", "2a", 0, 0, 0], ["Mn", "6b", 0, 0.5, 0.5], ["Al", "8c", 0.25, 0.25, 0.25], ["O", "24g", 0, 0.181, 0.3021]], "relaxed_in": "r²SCAN+U (U = 1.7 eV on Mn)", "starting_structure": "a calculated one from the Open Quantum Materials Database", "slab": {"atoms": 120, "thickness_A": 21.5, "surface_cell": {"a": 7.17, "b": 7.17, "gamma": 90.0}}}, "values": {"mean_surface_energy_J_per_m2": null, "ionisation_energy_eV": null, "electron_affinity_eV": null}, "ground_state": {"method": "r²SCAN+U", "program": "dft", "energy_above_hull_meV_per_atom": 3, "magnetic_order": "antiferromagnetic"}, "notes_on_the_results": {"notes": ["The slab, or the cell that it's set against, may not have kept the crystal's state of spins and orbitals, since the slab has under a quarter of that cell's gap. So its figures are unreliable, and none is given as a value.", "In the slab's middle, the orbitals that have a U started from the crystal's own filling. Near its faces they went on from a thinner slab's, which had started from that too. The free atoms were slightly shaken. Some or all of the outer Mn ions ended in another filling than the crystal's. The outer ions' other fillings weren't searched, and one may lie lower."], "on_the_method": {"known_error": "None applies, since it gives no value."}}, "run_times": {"this_property": ["The learned potential PET-OMat, first guess at the structure, which DFT may not use (40 atoms): 7 s on 4 vCPUs (AMD EPYC).", "The learned potential PET-OMat, screening and relaxations of candidate slabs, 5 runs: from 11 s (at most 96 atoms) to 7.2 min (at most 200 atoms, 5 faces) on 16 vCPUs (AMD EPYC), summing to 16 min.", "r²SCAN+U single point, 14 runs (spin-polarised): from 79 s (80 atoms, 9 k-points, cell with vacuum) to 17 min (120 atoms, 64 k-points, cell with vacuum) on 16 vCPUs (AMD EPYC), summing to 71 min.", "r²SCAN+U single point, 3 runs (40 atoms, spin-polarised): from 30 s to 40 s (both of those: 36 k-points) on 4 vCPUs (AMD EPYC), summing to 1.8 min.", "r²SCAN+U single point (120 atoms, 64 k-points, spin-polarised, cell with vacuum): 14 min on 32 vCPUs (AMD EPYC).", "r²SCAN+U relaxation in a fixed cell, 10 runs (spin-polarised): from 53 s (40 atoms, 36 k-points, 5 steps) to 18 min (120 atoms, 36 k-points, cell with vacuum, 7 steps) on 16 vCPUs (AMD EPYC), summing to 59 min.", "r²SCAN+U relaxation in a fixed cell (40 atoms, 640 k-points, spin-polarised, 5 steps): 8.9 min on 32 vCPUs (AMD EPYC).", "r²SCAN+U single point with band energies, 3 runs (spin-polarised, cell with vacuum): from 9.0 min (160 atoms, 6 k-points, bands at 17 k-points) to 20 min (120 atoms, 64 k-points, bands at 20 k-points) on 16 vCPUs (AMD EPYC), summing to 46 min.", "r²SCAN+U single point with band energies (40 atoms, 3×3×3 k-mesh, bands at 1 k-point, spin-polarised): 22 s on 4 vCPUs (AMD EPYC).", "HSE06 single point with band energies (40 atoms, 3×3×3 k-mesh, bands at 3 k-points, spin-polarised): 53 s on 16 vCPUs (AMD EPYC).", "HSE06 single point, unfinished (120 atoms, 4 k-points, spin-polarised, cell with vacuum): 20 h on 32 vCPUs (AMD EPYC).", "HSE06 single point, unfinished (80 atoms, 9 k-points, spin-polarised, cell with vacuum): 20 h on 16 vCPUs (AMD EPYC).", "HSE06 single point (160 atoms, 2 k-points, spin-polarised, cell with vacuum): 4.7 h on 32 vCPUs (Intel Xeon).", "Together these used 1175 vCPU-hours.", "These runs were for 4 cuts of its faces together."]}}